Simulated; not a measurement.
{"material": "amorphous Zr₇₃Si₂₇", "nominal_atomic_percent": {"Si": 27.0, "Zr": 73.0}, "how_its_cells_were_made": "The learned potential PET-MAD-S 1.6 cooled 6 melts of about 100 atoms (starting temperature 2400 to 2800 K) at 27 to 31 K/ps, with its pressure corrected to DFT's, to 45% of their starting temperature, and then to 300 K in a few ps. VASP, in r²SCAN at one k-point, without spin, then relaxed each glass's atoms and volume at 0 K. So fast a quench leaves more disorder than a real glass has, and the composition may really crystallise or unmix.", "cell": "Number 3 of 6. One cell's values scatter about the glass's.", "atoms_in_the_cell": {"Si": 27, "Zr": 73}, "structure": {"method": "A learned potential's quench, relaxed in r²SCAN by VASP.", "cubic_cell_side_angstrom": 12.711, "positions_angstrom": {"Si": [[10.61, 2.74, 10.71], [11.67, 6.46, 8.9], [3.91, 10.87, 7.62], [5.45, 2.55, 5.19], [1.61, 7.9, 5.83], [8.59, 8.11, 2.7], [4.1, 5.48, 7.68], [10.68, 3.69, 3.56], [8.22, 12.04, 1.76], [7.23, 1.07, 10.91], [10.21, 9.82, 11.99], [8.03, 4.79, 0.27], [1.19, 3.06, 8.4], [1.46, 4.69, 2.92], [0.71, 11.67, 7.95], [8.51, 3.27, 7.37], [1.92, 0.12, 4.01], [4.85, 9.36, 1.24], [6.83, 8.0, 7.23], [12.03, 12.46, 1.53], [1.85, 2.27, 10.76], [1.8, 12.67, 11.17], [7.43, 6.62, 11.61], [10.54, 8.86, 7.62], [12.3, 8.43, 1.11], [4.73, 1.99, 1.25], [2.5, 5.9, 12.03]], "Zr": [[8.96, 11.7, 4.58], [9.17, 0.94, 8.89], [2.23, 10.32, 9.72], [3.47, 4.12, 9.9], [4.0, 8.08, 7.05], [0.31, 4.47, 10.65], [3.72, 10.95, 11.95], [1.43, 5.75, 7.79], [12.55, 1.68, 12.47], [3.9, 11.41, 2.8], [7.38, 0.63, 6.34], [7.62, 9.46, 0.23], [0.96, 10.46, 2.59], [10.5, 1.83, 5.81], [0.18, 2.22, 2.81], [8.96, 6.21, 7.95], [0.09, 5.73, 0.71], [1.08, 7.39, 3.24], [2.96, 7.25, 9.75], [8.03, 2.81, 4.41], [8.99, 8.39, 5.38], [9.97, 1.21, 2.5], [11.06, 10.86, 9.66], [4.48, 1.44, 11.28], [6.25, 7.32, 4.48], [3.53, 6.13, 1.92], [3.15, 2.55, 3.6], [12.38, 0.99, 9.48], [6.41, 7.0, 1.46], [11.17, 3.85, 8.13], [9.77, 7.2, 0.43], [7.93, 11.15, 10.59], [2.28, 0.43, 1.19], [5.87, 2.62, 8.26], [2.22, 8.54, 0.49], [10.38, 10.24, 2.13], [7.45, 2.16, 0.78], [3.27, 3.14, 6.65], [10.98, 11.63, 6.92], [0.22, 4.1, 5.3], [11.05, 6.59, 3.16], [4.15, 0.26, 5.83], [8.31, 10.54, 7.77], [8.46, 5.29, 2.88], [2.4, 3.43, 0.5], [1.95, 10.67, 5.73], [9.53, 5.09, 5.56], [11.91, 12.27, 4.25], [7.93, 3.63, 10.39], [3.22, 5.68, 4.99], [5.88, 12.4, 8.75], [5.6, 9.5, 9.3], [12.39, 7.91, 11.08], [6.15, 6.24, 9.28], [5.66, 4.14, 2.87], [6.75, 10.16, 3.03], [10.04, 5.54, 10.81], [5.88, 10.29, 5.85], [6.41, 4.99, 6.3], [10.39, 3.67, 0.7], [0.11, 10.85, 12.25], [6.24, 0.67, 3.29], [3.78, 8.66, 3.83], [0.88, 1.23, 6.32], [11.84, 9.37, 5.01], [9.83, 0.11, 12.21], [5.96, 12.12, 0.37], [2.85, 0.67, 8.65], [5.34, 4.61, 12.33], [4.94, 7.78, 11.73], [11.8, 6.73, 6.17], [8.91, 8.33, 10.03], [0.46, 8.83, 8.08]]}}, "density": {"method": "The volume that VASP's r²SCAN gave after the learned potential's quench.", "known_error": "Against 31 measured amorphous metals it was 3% high on average, and its root-mean-square error in a change was 9%.", "g_per_cm3": 6.0}, "resistivity": {"method": "Calculated by the Kubo–Greenwood formula, in r²SCAN without spin, by our plane-wave PAW DFT code, at 500 eV on a shifted 3×3×3 mesh. The formula's delta function is broadened to a half-width of 0.1 eV at 1/e of its height. The conductivity is averaged over the axes. The structure is VASP's relaxed one, with no thermal motion, so the temperature enters only by the Fermi function. Spin–orbit coupling, localisation beyond the cell, and a real sample's impurities, voids and surfaces are left out.", "known_error": "It narrowly missed our bar on 93 measured amorphous metals with under 40% of Mn, Fe and Co. It was about 10% low on average, and the root-mean-square error of the logarithm was 26% (32% among films), against 53% for one constant. By a split made afterwards, the 71 that are based on transition metals give 21% against 28%, with 83% of clearly different pairs in the right order, where our bar is 85%. All ten that measure over 300 µΩ cm came out at 0.4 to 0.7 of that. Only one of the 93 held nitrogen, and none was a boride or phosphide of an early transition metal.", "at_300_k_microohm_cm": 167.0, "at_other_broadenings_microohm_cm": {"0.05 eV": 165.0, "0.2 eV": 169.0, "0.4 eV": 170.0}, "notes_on_the_results": {"cautions": ["Among the checked alloys that were calculated at 100 to 200 µΩ cm, one constant did as well as this method (22%), so a small difference from another such alloy may not be real."]}}, "density_of_states": {"method": "Our sums over the same levels, in r²SCAN without spin, by our plane-wave PAW DFT code, each broadened by exp(−x²/s²) with s = 0.15 eV, and counting both spins.", "known_error": "It wasn't checked against measurements. A measured Sommerfeld coefficient is larger than the bare one, by the electrons' coupling to vibrations and spins.", "at_the_fermi_level_per_ev_and_atom": 0.88}, "run_times": ["r²SCAN ground state and Kubo–Greenwood sums in our DFT code (100 atoms): 274 s on 16 vCPUs (AMD EPYC)."]}